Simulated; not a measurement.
{"formula": "C10H14ClNO3", "space_group": "P2_1", "property": "band gap under pressure", "method": {"name": "r²SCAN+rVV10, from cells of slightly less and more volume with the shape and atoms relaxed, at 0 K", "program": "dft", "known_error": "In our tests of r²SCAN on nine mostly stiff crystals without moments, the gap's dE/d ln V was on average 1.0 eV from the measured one and its dE/dP 7 meV per GPa, though a soft crystal's error per GPa can be many times that."}, "notes": ["Its molecules, chains or layers are only weakly bound to one another, so the modulus, and any slope per GPa, is rough.", "The remaining notes are on the crystal's structure and ground state.", "In a crystal of molecules, the gap in r²SCAN+rVV10 was typically 35 to 45% narrower than by G₀W₀ in our tests."], "caution": "The crystal's structure or ground state is in some doubt; see the notes after the results.", "values": {"gap_slope_with_pressure_meV_per_GPa": -80.0, "gap_slope_with_log_volume_eV": 1.04, "least_direct_gap_slope_with_log_volume_eV": 1.14, "hydrostatic_bulk_modulus_GPa": 13.0}, "structure": {"cell": {"a": 9.515, "b": 5.388, "c": 11.245, "beta": 110.67}, "sites": [["C", "2a", 0.0429, -0.0144, 0.1398], ["C", "2a", 0.1903, 0.6552, 0.8719], ["C", "2a", 0.1568, 0.6245, 0.5703], ["C", "2a", 0.1782, 0.5, 0.47], ["C", "2a", 0.2013, 0.9993, 0.7171], ["C", "2a", 0.2289, 0.8501, 0.6145], ["C", "2a", 0.2654, 0.8906, 0.8511], ["C", "2a", 0.2707, 0.6012, 0.4098], ["C", "2a", 0.3254, 0.9433, 0.5563], ["C", "2a", 0.3463, 0.8233, 0.4547], ["H", "2a", 0.0044, 0.9384, 0.039], ["H", "2a", 0.0306, 0.8256, 0.1947], ["H", "2a", 0.0801, 0.5451, 0.6123], ["H", "2a", 0.0812, 0.027, 0.696], ["H", "2a", 0.1227, 0.3249, 0.4361], ["H", "2a", 0.1584, 0.05, 0.1736], ["H", "2a", 0.2517, 0.0287, 0.9174], ["H", "2a", 0.2515, 0.1827, 0.7215], ["H", "2a", 0.3373, 0.5819, 0.2685], ["H", "2a", 0.3824, 0.118, 0.5892], ["H", "2a", 0.4525, 0.6825, 0.8475], ["H", "2a", 0.4731, 0.8232, 0.9861], ["H", "2a", 0.4182, 0.9046, 0.4088], ["H", "2a", 0.481, 0.9935, 0.8635], ["O", "2a", 0.044, 0.6921, 0.8412], ["O", "2a", 0.2557, 0.4629, 0.9127], ["O", "2a", 0.2813, 0.4789, 0.3081], ["N", "2a", 0.4288, 0.8424, 0.8884], ["Cl", "2a", 0.4361, 0.8396, 0.1711]], "relaxed_in": "r²SCAN+rVV10", "starting_structure": "a measured one from the Crystallography Open Database"}, "ground_state": {"method": "r²SCAN+rVV10", "program": "dft", "energy_above_hull_meV_per_atom": 168, "band_gap_eV": 3.83, "magnetic_order": "none"}, "notes_on_the_results": {"notes": ["With 2% less and more volume (steps of 0.02 in ln V), and the shape and atoms relaxed, the pressure changes by +0.28 and −0.24 GPa, which is a bulk modulus of 13.0 GPa. Each 1% of volume changes a by 0.33%, b by 0.32% and c by 0.32%, and the angles too.", "The r²SCAN+rVV10 gap changes by −21 meV when squeezed and by +21 meV when stretched, so dE/d ln V is 1.04 eV and dE/dP is −80.0 meV per GPa.", "The least direct gap changes by −23 meV when squeezed and by +22 meV when stretched, so its dE/d ln V is 1.14 eV and its dE/dP is −87.2 meV per GPa.", "The remaining notes are on the crystal's structure and ground state.", "The crystal's relaxation moved far from the starting structure.", "Its volume ends 6% smaller than in the measured structure from which it began. The calculation leaves out thermal and zero-point expansion."]}, "run_times": {"this_property": ["r²SCAN+rVV10 relaxation in a fixed cell, 9 runs (58 atoms, 80 k-points): from 42 s (1 step) to 3.1 min (9 steps) on 16 vCPUs (Intel Xeon), summing to 17 min.", "r²SCAN+rVV10 single point with band energies, 3 runs (58 atoms, 24 k-points, bands at 38 k-points): 20 to 42 s each on 16 vCPUs (Intel Xeon), summing to 84 s.", "Together these used 5.0 vCPU-hours."]}}